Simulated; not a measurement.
{"reaction": "SnH3(NEtMe) → SnH2 + HNEtMe", "what": "Reductive elimination of H–NEtMe from (ethylmethylamido)trihydridotin, in the gas", "ligands": {"NEtMe": "ethylmethylamido"}, "about": "Each species is calculated as one uncharged molecule in vacuum, in its lowest form found, whatever its form in a real solid, liquid or vapour. Molecules are chosen to fill series, and some have never been made.", "series": ["Reductive elimination of H–NEtMe from MH3(NEtMe), in the gas", "Reductive elimination of H–X from SnH3X, in the gas"], "method": {"program": "The DFT code, in Gaussian basis sets, with all electrons and scalar relativity (X2C).", "structures": "Shapes, conformers and spins were searched with the learned potential OrbMol-v2. The lowest few of each spin were then relaxed in PBE0-D3(BJ), which also gave the harmonic vibrations. That used x2c-TZVPPall on C and H, and the energies' basis on other atoms.", "energies": "Single points on those structures, each with a search for lower electronic states, in x2c-TZVPPall (quadruple zeta from K on) with added diffuse functions, and with no counterpoise correction. Open shells are unrestricted, and so is a singlet where that lowers it. Each species has the spin that is lowest in ωB97M-V, which is the main method. ωB97M(2) is a double hybrid.", "CCSD(T)": "On restricted Hartree–Fock orbitals, in x2c-TZVPPall, plus MP2's change on going to x2c-QZVPPall with added diffuse functions. Hf to Hg instead have cc-pwCVTZ-PP and cc-pwCVQZ-PP, with core potentials. The valence is correlated, with any shells just under it, and the rest is frozen. It isn't extrapolated to a complete basis.", "thermal_terms": "An ideal gas at 1 bar, of rigid rotors with PBE0-D3(BJ)'s unscaled harmonic vibrations. The entropy of modes under about 100 cm⁻¹ is damped by Grimme's formula. Only one conformer counts, so entropies and free energies of floppy molecules are rough. All the methods share these terms, and the spin–orbit shift.", "charges_and_bond_orders": "Intrinsic charges and spin populations come from the DFT code's own form of intrinsic atomic orbitals, and bond orders are Wiberg–Mayer indices in similar orbitals.", "spin_orbit_coupling": "Its shift is that of self-consistent two-component PBE0, in a triple-zeta basis with spin–orbit core potentials on heavy atoms. A light degenerate radical has its first-order lowering instead, and a free F, Cl or Br atom has its hydride's shift plus that lowering (an atom's from the DFT code's built-in PBE atom)."}, "check_against_measurements": "This reaction counts as unchecked, as the check had too few cases like it. On 16 measured enthalpies of reductive elimination (of H2, CH4, SiH4 or a halogen, mostly from groups 13 and 14), ωB97M-V is off by a mean of 11 kJ/mol (3.7%), and passes the marks that were set beforehand.", "check_of_the_search": "Of 139 random reactions that were searched again, with 2.5 times the effort and other random starts, 0 of 263 species and 2 of 32 saddles came out over 4 kJ/mol lower. The largest fall in a barrier was 41 kJ/mol (13%). The reaction enthalpies moved by a mean of 0.1 kJ/mol (0.04%). That leaves out 1 whose repeat hadn't ended.", "products_less_reactants": {"enthalpy_at_298_K_kJ_per_mol": {"ωB97M-V": 63.5, "PBE0-D3(BJ)": 65.6, "r²SCAN-D4": 71.9, "ωB97M(2)": 68.7, "CCSD(T)": 63.0}, "agreement": "The 5 values agree on its sign. They span 9 kJ/mol, or 14% of ωB97M-V's.", "its_parts_kJ_per_mol": {"ωB97M-V electronic energy": 60.3, "spin–orbit shift": -1.2, "PBE0-D3(BJ) zero-point energy": 1.8, "heating to 298 K": 2.7}, "PBE0-D3(BJ)_entropy_at_298_K_J_per_mol_K": 156, "ωB97M-V_Gibbs_energy_at_1_bar_kJ_per_mol": {"298 K": 17, "500 K": -15, "700 K": -45}, "D3(BJ)_dispersion's_part_of_PBE0's_value_kJ_per_mol": 11.9}, "barrier": {"path": "One step, in the reactant's spin, in which a hydrogen moves from the centre to the ligand, which leaves. No other mechanism was searched, and one may be faster.", "search": "It's the lowest found in 24 tries with the learned potential OrbMol-v2, refined in PBE0-D3(BJ). Only the potential's own saddle, which lies close by, was followed downhill to both sides.", "check_against_measurements": "This reaction counts as unchecked, as the check had too few cases like it. A check on 9 measured activation energies (of β-hydride elimination from alkyls of B, Al and Ga, and of the decay of SiH4, Si2H6 and GeH4) missed its marks, as only 5 gave a saddle in PBE0. With ωB97M-V added for such saddles, 9 of the same cases give one, and ωB97M-V is off by a mean of 10 kJ/mol (6.3%), and most on Si2H6, whose saddle lies under its products. Its changes between like molecules are 83% off, and too few are clear for a verdict.", "from_the_separate_reactants_to_the_saddle_without_tunnelling": {"enthalpy_at_298_K_kJ_per_mol": {"ωB97M-V": 188.8, "PBE0-D3(BJ)": 171.2, "r²SCAN-D4": 160.7, "ωB97M(2)": 186.7, "CCSD(T)": 179.3}, "agreement": "The 5 values agree on its sign. They span 28 kJ/mol, or 15% of ωB97M-V's.", "its_parts_kJ_per_mol": {"ωB97M-V electronic energy": 195.1, "spin–orbit shift": -0.2, "PBE0-D3(BJ) zero-point energy": -6.1, "heating to 298 K": -0.1}, "PBE0-D3(BJ)_entropy_at_298_K_J_per_mol_K": 1, "ωB97M-V_Gibbs_energy_at_1_bar_kJ_per_mol": {"298 K": 188, "500 K": 189, "700 K": 189}, "D3(BJ)_dispersion's_part_of_PBE0's_value_kJ_per_mol": -0.5}, "saddle_in_PBE0-D3(BJ)": {"imaginary_wavenumber_cm⁻¹": 1324, "breaking": [{"bond": "Sn–H", "length_Å": 1.771, "order": 0.72}, {"bond": "Sn–N", "length_Å": 2.168, "order": 0.79}], "forming": [{"bond": "N–H", "length_Å": 1.637, "order": 0.23}], "moving_hydrogen's_intrinsic_charge_e": 0.08, "centre's_intrinsic_charge_e": 0.48, "atoms_Å": "Sn 0.000 0.000 0.000; H 0.427 -1.346 -0.991; H 0.129 1.679 -0.547; H 0.001 -0.598 1.620; C 3.692 0.066 -0.814; C 2.697 1.169 -1.141; N 1.681 1.363 -0.134; C 2.102 2.004 1.081; H 4.255 0.294 0.093; H 4.408 -0.065 -1.628; H 3.177 -0.886 -0.664; H 3.231 2.116 -1.298; H 2.198 0.937 -2.088; H 1.225 2.280 1.676; H 2.661 2.924 0.869; H 2.731 1.362 1.716"}}, "rates": {"method": "Transition-state theory for this one path, with no tunnelling or recrossing. It's capped where the step or its reverse would outrun the collisions of hard spheres 5 Å across. It's the forward rate alone, in the high-pressure limit, so a small molecule at a reactor's pressure can be far slower, and a surface far faster. The rates aren't checked against measurements, and an error of 10 kJ/mol changes one 8-fold at 300 °C. The methods share their entropies, whose error can be tenfold too, and isn't in the spread.", "200 °C": {"log10_of_the_rate_per_s": {"ωB97M-V": -7.8, "PBE0-D3(BJ)": -5.9, "r²SCAN-D4": -4.7, "ωB97M(2)": -7.6, "CCSD(T)": -6.8}, "spread_across_methods_in_powers_of_ten": 3.1, "in_ωB97M-V": {"set_by": "the saddle", "ΔH_kJ_per_mol": 188, "log10_of_the_prefactor_of_exp(−ΔH/RT)_per_s": 12.9}}, "300 °C": {"log10_of_the_rate_per_s": {"ωB97M-V": -4.1, "PBE0-D3(BJ)": -2.5, "r²SCAN-D4": -1.6, "ωB97M(2)": -3.9, "CCSD(T)": -3.3}, "spread_across_methods_in_powers_of_ten": 2.6, "in_ωB97M-V": {"set_by": "the saddle", "ΔH_kJ_per_mol": 187, "log10_of_the_prefactor_of_exp(−ΔH/RT)_per_s": 13.0}}, "400 °C": {"log10_of_the_rate_per_s": {"ωB97M-V": -1.5, "PBE0-D3(BJ)": -0.2, "r²SCAN-D4": 0.6, "ωB97M(2)": -1.4, "CCSD(T)": -0.8}, "spread_across_methods_in_powers_of_ten": 2.2, "in_ωB97M-V": {"set_by": "the saddle", "ΔH_kJ_per_mol": 187, "log10_of_the_prefactor_of_exp(−ΔH/RT)_per_s": 13.0}}}, "species": [{"species": "SnH3(NEtMe)", "name": "(ethylmethylamido)trihydridotin", "formula": "C3H11NSn", "spin": "singlet", "starts_relaxed": {"by the learned potential": 24, "by DFT, until clearly higher": 3}, "in_PBE0-D3(BJ)": {"bonds_to_the_centre": [{"ligand": "H", "count": 2, "distances_Å": {"Sn–H": 1.706}, "bond_order": 0.94, "relaxed_force_constant_N_per_m": 221, "ligand's_intrinsic_charge_e": -0.14}, {"ligand": "H", "count": 1, "distances_Å": {"Sn–H": 1.721}, "bond_order": 0.9, "relaxed_force_constant_N_per_m": 207, "ligand's_intrinsic_charge_e": -0.17}, {"ligand": "NEtMe", "count": 1, "distances_Å": {"Sn–N": 2.04}, "bond_order": 0.82, "relaxed_force_constant_N_per_m": 255, "ligand's_intrinsic_charge_e": -0.36}], "angles_degrees": {"H–Sn–H": [110, 111], "H–Sn–N": [104, 109, 111]}, "centre's_charge_e": {"intrinsic": 0.81, "Bader": 1.59}, "dipole_moment_D": 0.41, "highest_filled_level_eV": -6.05, "orbital_gap_eV": 5.77, "zero_point_energy_kJ_per_mol": 341.4, "entropy_at_298_K_J_per_mol_K": 382, "strongest_harmonic_infrared_bands_[cm⁻¹,km/mol]": [[690, 218], [711, 113], [1886, 174], [1949, 271], [2942, 111]], "atoms_Å": "Sn 0.000 0.000 0.000; H -0.791 -0.536 -1.413; H -1.088 0.768 1.068; H 0.781 -1.325 0.772; C 2.272 0.178 -2.382; C 2.538 1.090 -1.204; N 1.337 1.461 -0.488; C 1.626 2.412 0.563; H 1.901 -0.802 -2.065; H 3.191 0.003 -2.943; H 1.534 0.618 -3.055; H 3.285 0.619 -0.539; H 3.008 2.014 -1.569; H 0.712 2.708 1.080; H 2.068 3.319 0.133; H 2.336 2.036 1.319"}}, {"species": "SnH2", "name": "tin dihydride", "formula": "H2Sn", "spin": "singlet", "spins_tried": ["singlet", "triplet"], "starts_relaxed": {"by the learned potential": 18, "by DFT, until clearly higher": 6}, "in_PBE0-D3(BJ)": {"bonds_to_the_centre": [{"ligand": "H", "count": 2, "distances_Å": {"Sn–H": 1.774}, "bond_order": 0.97, "relaxed_force_constant_N_per_m": 176, "ligand's_intrinsic_charge_e": -0.16}], "angles_degrees": {"H–Sn–H": [91]}, "centre's_charge_e": {"intrinsic": 0.32, "Bader": 0.84}, "dipole_moment_D": 0.67, "highest_filled_level_eV": -6.62, "orbital_gap_eV": 3.63, "zero_point_energy_kJ_per_mol": 25.4, "entropy_at_298_K_J_per_mol_K": 230, "strongest_harmonic_infrared_bands_[cm⁻¹,km/mol]": [[786, 76], [1730, 846]], "atoms_Å": "Sn 0.000 0.000 0.000; H 1.169 0.105 -1.330; H 1.075 -1.102 0.882"}}, {"species": "HNEtMe", "name": "ethylmethylamine", "formula": "C3H9N", "smiles": "CCNC", "spin": "singlet"}], "run_times": ["search over shapes, conformers and spins, with the learned potential OrbMol-v2, 3 runs (3 to 16 atoms): 14 to 54 s each on 4 vCPUs (AMD EPYC).", "PBE0-D3(BJ) relaxations and vibrations, in the DFT code (16 atoms): 199 s on 8 vCPUs (AMD EPYC).", "single points in four functionals, with PBE0's charges and bond orders, in the DFT code, 2 runs (16 atoms): 96 to 109 s each on 8 vCPUs (AMD EPYC).", "PBE0-D3(BJ) relaxations and vibrations, in the DFT code, 2 runs (3 to 13 atoms): 25 to 38 s each on 4 vCPUs (AMD EPYC).", "single points in four functionals, with PBE0's charges and bond orders, in the DFT code, 2 runs (3 to 13 atoms): 17 to 39 s each on 4 vCPUs (AMD EPYC).", "PBE0 single points without and with spin–orbit coupling, in the DFT code, 4 runs (3 to 16 atoms): 4 to 14 s each on 4 vCPUs (AMD EPYC).", "CCSD(T) in a triple-zeta basis, and MP2 in a quadruple-zeta one, in the DFT code, 2 runs (16 atoms): 86 to 106 s each on 16 vCPUs (AMD EPYC).", "CCSD(T) in a triple-zeta basis, and MP2 in a quadruple-zeta one, in the DFT code (3 atoms): 6 s on 4 vCPUs (AMD EPYC).", "CCSD(T) in a triple-zeta basis, and MP2 in a quadruple-zeta one, in the DFT code (13 atoms): 26 s on 8 vCPUs (AMD EPYC).", "search for the saddle point, with the learned potential OrbMol-v2 (16 atoms): 304 s on 4 vCPUs (AMD EPYC).", "PBE0-D3(BJ) saddle search and vibrations, in the DFT code (16 atoms): 103 s on 8 vCPUs (AMD EPYC)."]}